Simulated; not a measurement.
{"formula": "MgAu5", "space_group": "C2/m", "property": "Mössbauer parameters", "of": {"nucleus": "197Au"}, "method": {"name": "r²SCAN", "program": "dft", "known_error": "Those of linear gold(I) were 11 to 38% too small, and those of square-planar gold(III) up to 1.9 mm/s off, most of all where the measured one is near zero."}, "notes": ["Spin–orbit coupling is left out, which can move the gradients at and beside Au. In our tests it moved some heavy elements' by next to nothing, and Bi's in Bi₂Se₃ by over half."], "caution": "The crystal's structure or ground state is in some doubt; see the notes after the results.", "values": {"sites": {"Au1": {"isomer_shift_mm_per_s": null, "quadrupole_splitting_mm_per_s": 1.08, "Vzz_1e21_V_per_m2": 9.91, "asymmetry": 0.43, "Vzz_axis": "along c (towards a neighbouring Mg)"}, "Au2": {"isomer_shift_mm_per_s": null, "quadrupole_splitting_mm_per_s": -0.62, "Vzz_1e21_V_per_m2": -5.41, "asymmetry": 0.69, "Vzz_axis": "at 28° to its shortest bond (to Au)"}, "Au3": {"isomer_shift_mm_per_s": null, "quadrupole_splitting_mm_per_s": -0.88, "Vzz_1e21_V_per_m2": -8.19, "asymmetry": 0.32, "Vzz_axis": "at 36° to its shortest bond (to Au)"}}}, "structure": {"cell": {"a": 9.344, "b": 4.073, "c": 5.787, "beta": 108.72}, "sites": [["Mg", "2a", 0, 0, 0], ["Au", "2c", 0, 0, 0.5], ["Au", "4i", 0.3339, 0, 0.1648], ["Au", "4i", 0.3385, 0, 0.6732]], "relaxed_in": "r²SCAN", "starting_structure": "a calculated one from the Alexandria database"}, "ground_state": {"method": "r²SCAN", "program": "dft", "energy_above_hull_meV_per_atom": 11, "magnetic_order": "none"}, "notes_on_the_results": {"notes": ["The parameters are for atoms at rest. Velocities are for the γ ray of 77.3 keV. The splitting has the sign of eQVzz, for the ground level's tabulated quadrupole moment Q of +547 mb (Stone, IAEA, INDC(NDS)-0833, 2021). A site's number counts its element's sites in the structure's order.", "At Au1 the isomer shift comes out as +0.32 mm/s.", "At Au2 the isomer shift comes out as +0.60 mm/s.", "At Au3 the isomer shift comes out as +0.39 mm/s.", "By Löwdin's projections in the DFT code, Au1's d orbitals hold 9.78 electrons, and dxy + dx²−y² − (dxz + dyz)/2 − dz² is 0.00, with z along the axis of Vzz; Au2's d orbitals hold 9.78 electrons, and dxy + dx²−y² − (dxz + dyz)/2 − dz² is +0.01, with z along the axis of Vzz; Au3's d orbitals hold 9.80 electrons, and dxy + dx²−y² − (dxz + dyz)/2 − dz² is +0.01, with z along the axis of Vzz. These counts move charge from anions to cations, so they compare only between sites with like neighbours, and to about 0.03 electron. A positive imbalance makes Vzz more positive, but uneven p orbitals, which aren't counted, often outweigh it.", "The isomer shift is against a source in Pt, from the density at the nucleus by a straight line that is fitted to the measured shifts of 12 sites. It misses those by nearly a fifth of their range, so the shift isn't given as a value.", "The remaining notes are on the crystal's structure and ground state.", "Another structure of this formula, one from Alexandria in space group Cmmm, lies 7 meV per atom below the crystal."]}, "run_times": {"this_property": ["r²SCAN single point with electric field gradients (6 atoms, 3,840 k-points): 64 s on 16 vCPUs (Intel Xeon).", "r²SCAN single point with electric field gradients on a coarser k-mesh as a check (6 atoms, 1,944 k-points): 2.0 min on 4 vCPUs (Intel Xeon).", "r²SCAN single point (6 atoms, 972 k-points): 43 s on 4 vCPUs (AMD EPYC).", "Together these used 28 vCPU-minutes."]}}